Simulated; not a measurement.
{"formula": "Y6MnGa2", "space_group": "P-62m", "property": "magnetocrystalline anisotropy and orbital moments", "method": {"name": "r²SCAN with spin–orbit coupling, in the projected form, by second variation, summed by tetrahedra", "program": "dft", "known_error": "On 20 ferromagnetic metals in our tests, given their measured structures and orders, it had the measured easy direction for 16 and the anisotropy constant within a factor of two for 10, but another order can reverse its sign. r²SCAN has no unique form for spins that can tilt. On 60 random magnets with small cells, in the DFT code but with smearing, older PAW data and coarser k-meshes, the spin–orbit part in its multicollinear form, which we trust less, differed from the projected form's by a median of 21%, and had the other sign for 6. In the projected form, second variation came within 10% of self-consistent runs for 56 of the 58 of those that had both."}, "notes": ["These values belong to the calculated collinear order, which may well not be the real one, and another order would have others.", "The anisotropy is for 0 K, and includes the dipolar energy. We haven't tested the orbital moments against measurements.", "An element's sites are numbered as they come in the structure.", "The remaining notes are on the crystal's structure and ground state.", "r²SCAN can give a metal moments that are too large, or that the real one lacks, and can choose the wrong order."], "structure": {"cell": {"a": 8.398, "c": 3.964}, "sites": [["Y", "3f", 0.4039, 0, 0], ["Y", "3g", 0.7406, 0, 0.5], ["Mn", "1a", 0, 0, 0], ["Ga", "2d", "1/3", "2/3", 0.5]], "relaxed_in": "r²SCAN", "starting_structure": "a calculated one from the Alexandria database"}, "values": {"anisotropy_constant_MJ_per_m3": -0.0001, "anisotropy_energy_meV_per_magnetic_atom": -0.0001, "easy_plane_at_right_angles_to": "c", "direction_is_clear_of_the_k_point_error": false, "orbital_moments_μB": {"spins along c": {"Y1": -0.009, "Y2": -0.006, "Mn": 0.002}, "spins along a": {"Y1": -0.006, "Y2": -0.005, "Mn": 0.005}}}, "ground_state": {"method": "r²SCAN", "program": "dft", "energy_above_hull_meV_per_atom": 61, "magnetic_order": "ferrimagnetic"}, "notes_on_the_results": {"notes": ["Spin–orbit coupling is added to the collinear state by second variation. In r²SCAN the spin moments within atomic spheres are Y1 −0.28, Y2 −0.22, Mn 3.97, Ga 0.09 μB.", "The spins come out lying in the plane at right angles to c. Along c they cost 0.0001 meV per magnetic atom more, so K = −0.0001 MJ/m³, to within about 0.0093 from the k-points and how they are summed. K is too near its error, so which direction is easier isn't settled.", "In meV per magnetic atom, the energy along a less that along c is made of −0.037 from spin–orbit coupling in second variation with smearing, −0.004 from removing the smearing and +0.041 from the dipolar fields between the atoms (without a sample's shape). Half the change in each element's spin–orbit energy is Y −0.008, Mn −0.036, Ga +0.009. That splits what two elements cause together equally between them, and would add up to the first part if second order were exact.", "Orbital moments are means over a site's atoms, projected on orthogonalised (Löwdin) atomic orbitals, in second variation, and positive where parallel to the atom's spin.", "The dipolar part is summed over the spin density of the run without spin–orbit coupling. It leaves out each atom's field on itself, taking an atom to be all the points that lie nearest to it. With touching spheres as the atoms, it would be +0.035 meV per magnetic atom, in place of +0.041.", "In its projected form, r²SCAN sees the spin density only along the direction that is being tested, so a tilt of the spins away from that direction has no exchange field.", "The finest k-mesh has 2,000 points. The directions' energies are summed on it by tetrahedra, which have no smearing but converge more slowly with the k-mesh. The density, the spin and orbital moments and the elements' shares have a Gaussian smearing of 0.1 eV. The PAW data and the cutoff, of 528 eV, are the defaults of the DFT code."]}, "run_times": {"this_property": ["r²SCAN single point (9 atoms, 250 k-points, spin-polarised): 71 s on 4 vCPUs (Intel Xeon).", "NumPy and SciPy, dipolar sum over the spin density: 12 s on 4 vCPUs (Intel Xeon).", "r²SCAN single point with force-theorem magnetic anisotropy, continued from the converged state (9 atoms, 250 k-points, 2,000-point k-mesh for the non-self-consistent bands, spin-polarised): 9.6 min on 4 vCPUs (Intel Xeon).", "Together these used 44 vCPU-minutes."]}}